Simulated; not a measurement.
{"formula": "Cs3AuIBr", "space_group": "P2_1/m", "property": "relaxed structure and formation energy", "method": {"name": "r²SCAN+rVV10", "program": "our DFT code"}, "notes": ["The values with spin–orbit coupling rest on a further run, with no atom moved. All the others leave it out. In our tests on six compounds, our DFT code and VASP differed by 0.01 eV per atom on average in the coupling's effect on the formation energy.", "The hull is built from a list of measured and predicted phases of these elements, in the same method. Most of those were relaxed by a learned potential and then loosely by DFT, which in a few left the potential's cell as it was.", "In our tests the cohesive energies of 22 transition metals missed by 0.4 eV per atom on average, and a compound carries its elements' errors in proportion.", "A label such as Cs1 counts that element's sites, in the structure's order.", "The formation energy is relative to bcc Cs, fcc Au, solid I₂ and solid Br₂.", "Our list of phases has no other structure of this formula, so none was compared."], "caution": "Some of these results are doubtful; see the notes after them.", "values": {"formation_energy_eV_per_atom": -1.298, "energy_above_hull_meV_per_atom": 96, "cohesive_energy_eV_per_atom": 2.81, "band_gap_eV": 0.79, "gap_is_direct": false, "least_direct_gap_eV": 0.8, "density_g_per_cm3": 4.38, "volume_Å3_per_atom": 50.68, "magnetic_order": "none", "formation_energy_with_spin_orbit_eV_per_atom": -1.282, "band_gap_with_spin_orbit_eV": 0.82, "least_direct_gap_with_spin_orbit_eV": 0.83, "dimensions_of_bonding": 3, "is_polar": false, "nearest_neighbours_Å": {"Au–Au": 2.81, "Cs–Au": 3.42, "Cs–Br": 3.52, "Cs–I": 3.77}, "neighbours": {"Cs1": "3 Au (1 at 3.42 and 2 at 3.67 Å), 2 Br at 3.66 Å, 1 Cs at 4.01 Å and 2 I at 4.02 Å", "Cs2": "3 Br (1 at 3.52 and 2 at 3.55 Å) and 2 I at 3.77 Å [distorted CsBr₃I₂ square pyramid]", "Cs3": "3 Au (2 at 3.50 and 1 at 3.65 Å), 1 Br at 3.76 Å, 3 I (1 at 3.93 and 2 at 4.12 Å) and 1 Cs at 4.01 Å", "Au": "2 Au at 2.81 Å (124° apart) and 6 Cs at 3.42 to 3.67 Å", "I": "7 Cs at 3.77 to 4.12 Å", "Br": "6 Cs at 3.52 to 3.76 Å [BrCs₆ octahedron, angles 81 to 102°]"}, "lowest_mixture_of_other_formulas": [{"formula": "CsBr", "space_group": "Pm-3m", "share_of_atoms": 0.333, "formation_energy_eV_per_atom": -2.06, "structure_is_from": "the Materials Project"}, {"formula": "CsI", "space_group": "Pm-3m", "share_of_atoms": 0.333, "formation_energy_eV_per_atom": -1.802, "structure_is_from": "the Materials Project"}, {"formula": "CsAu", "space_group": "Cmcm", "share_of_atoms": 0.333, "formation_energy_eV_per_atom": -0.321, "structure_is_from": "Alexandria"}], "energy_above_that_mixture_meV_per_atom": 96}, "structure": {"cell": {"a": 10.322, "b": 4.97, "c": 12.905, "beta": 113.25}, "sites": [["Cs", "2e", 0.0366, 0.25, 0.2433], ["Cs", "2e", 0.5787, 0.25, 0.3697], ["Cs", "2e", 0.6883, 0.25, 0.9576], ["Au", "2e", 0.0534, 0.25, 0.9842], ["I", "2e", 0.2792, 0.25, 0.7788], ["Br", "2e", 0.6807, 0.25, 0.6642]], "relaxed_in": "r²SCAN+rVV10", "before_relaxation": {"source": "a calculated one from the Alexandria database", "space_group": "P2_1/m", "cell": {"a": 10.424, "b": 5.103, "c": 13.494, "beta": 111.56}, "sites": [["Cs", "2e", 0.0337, 0.25, 0.238], ["Cs", "2e", 0.5776, 0.25, 0.3728], ["Cs", "2e", 0.6883, 0.25, 0.9521], ["Au", "2e", 0.0567, 0.25, 0.9869], ["I", "2e", 0.2864, 0.25, 0.7764], ["Br", "2e", 0.6832, 0.25, 0.6571]]}}, "notes_on_the_results": {"notes": ["DFT reaches this structure both by itself and after a learned potential has taken the relaxation's first steps. No distortion of lower symmetry was looked for, except any that an order of spins or orbitals brings, so the crystal may be unstable against one.", "The CsAu in the mixture lies 4 meV per atom below a measured form, which is in space group Pm-3m (COD 1517937).", "No moments survive from a start with parallel spins.", "The band gap is indirect, from Γ to the zone-boundary point k = (0, 0, 0.5). At their nearest, the two edges' k-points lie 0.26 Å⁻¹ apart. The least direct gap lies at the zone-boundary point k = (0, 0, 0.5). Here k is in the reciprocal axes of the conventional cell.", "In our tests on compounds of Rh, Ir, Pd, Pt or Au with oxygen or a halogen, so narrow a gap in r²SCAN+rVV10 was typically 45 to 65% narrower than HSE06's, which may itself be too wide."], "on_the_method": {"known_error": "On compounds with a large volume per atom in our tests, it missed measured formation enthalpies by 0.06 eV per atom and volumes by 1.7% on average. Its competing phases and elements may have used any of our builds. Put on one zero, their energies agreed within 0.13 meV per atom in nine of ten, but about one magnetic run in fifty ended in another state."}}, "run_times": {"relaxation_and_ground_state": ["The learned potential PET-MAD, first guess at the structure, which DFT may not use (12 atoms): 18 s on 4 vCPUs (AMD EPYC).", "Our DFT code, r²SCAN+rVV10 single point, 3 runs (12 atoms): from 24 s (24 k-points) to 36 s (18 k-points, spin-polarised) on 4 vCPUs (Intel Xeon), summing to 88 s.", "Our DFT code, r²SCAN+rVV10 single point, 2 runs (12 atoms, 96 k-points): 7 to 16 s each on 16 vCPUs.", "Our DFT code, r²SCAN+rVV10 relaxation, 5 runs (12 atoms): from 6 s (36 k-points, 3 steps) to 27 s (60 k-points, spin-polarised, 10 steps) on 16 vCPUs, summing to 77 s.", "Our DFT code, r²SCAN+rVV10 single point with band energies, 3 runs (12 atoms, 48 k-points): from 12 s (bands at 21 k-points) to 36 s (bands at 101 k-points) on 16 vCPUs (Intel Xeon), summing to 66 s.", "Our DFT code, r²SCAN+rVV10+SOC single point with band energies (12 atoms, 24 k-points, bands at 13 k-points): 40 s on 16 vCPUs (Intel Xeon).", "Together these used 62 vCPU-minutes."]}}